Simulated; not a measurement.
{"formula": "MoN", "space_group": "Pnma", "property": "shifts of the vibrations at Γ with pressure", "method": {"name": "harmonic modes at Γ, from force constants by perturbation theory in r²SCAN, in cells with 2% less and more volume, with the shape and atoms relaxed", "program": "The DFT code, with our own scripts for the modes and their slopes", "known_error": "In our only test on a metal, Sb, the slope was nearly twice the measured one, while in 14 insulators without moments, half of 62 measured slopes, all under 10 cm⁻¹ per GPa, were met within 0.4."}, "notes": ["A Grüneisen parameter is −d ln ν/d ln V, and a slope is that times the frequency over the bulk modulus, both at zero pressure and 0 K.", "In our tests, two codes' Grüneisen parameters differed by up to 0.15 for lines above 170 cm⁻¹, and mostly by up to 0.4 for those from 90 to 150, and none under 90 was compared. For a line near 90 cm⁻¹ that pressure softens fast, they were −5.9 and −4.4.", "In our tests on 20 non-magnetic metals in r²SCAN, 1.5 times the k-points along each axis changed the highest line's Grüneisen parameter by 3% or less in 18, and by 10 and 14% in the other two.", "The k-points can move a metal's low modes far: in our tests a denser mesh raised one by half in one metal, and made a large imaginary one real in another.", "Wavevectors q are in the reciprocal axes of the conventional cell.", "The remaining notes are on the crystal's structure and ground state.", "A measured crystal that otherwise matches it is reported with a distortion to a lower symmetry, which the calculated one lacks."], "caution": "Some of these results are doubtful; see the notes after them.", "values": {"highest_mode_slope_cm-1_per_GPa": 3.1, "highest_mode_gruneisen_parameter": 1.64, "least_gruneisen_parameter_of_modes_from_50_cm-1": -0.07, "modes": [{"frequency_cm-1": 166, "symmetry": "B3u", "allowed_in": "infrared", "gruneisen_parameter": 1.8, "slope_cm-1_per_GPa": 0.9, "kinetic_energy_and_motion": "Mo 100%"}, {"frequency_cm-1": 174, "symmetry": "Au", "allowed_in": "neither Raman nor infrared", "gruneisen_parameter": 1.47, "slope_cm-1_per_GPa": 0.7, "kinetic_energy_and_motion": "Mo 100%"}, {"frequency_cm-1": 176, "symmetry": "Ag", "allowed_in": "Raman", "gruneisen_parameter": 1.68, "slope_cm-1_per_GPa": 0.8, "kinetic_energy_and_motion": "Mo 97%"}, {"frequency_cm-1": 185, "symmetry": "B1g", "allowed_in": "Raman", "gruneisen_parameter": -0.07, "slope_cm-1_per_GPa": 0.0, "kinetic_energy_and_motion": "Mo 97%"}, {"frequency_cm-1": 232, "symmetry": "B3g", "allowed_in": "Raman", "gruneisen_parameter": 0.3, "slope_cm-1_per_GPa": 0.2, "kinetic_energy_and_motion": "Mo 100%"}, {"frequency_cm-1": 252, "symmetry": "Ag", "allowed_in": "Raman", "gruneisen_parameter": 0.82, "slope_cm-1_per_GPa": 0.6, "kinetic_energy_and_motion": "Mo 100%"}, {"frequency_cm-1": 292, "symmetry": "B2g", "allowed_in": "Raman", "gruneisen_parameter": 0.75, "slope_cm-1_per_GPa": 0.6, "kinetic_energy_and_motion": "Mo 96%"}, {"frequency_cm-1": 315, "symmetry": "B2g", "allowed_in": "Raman", "gruneisen_parameter": 0.71, "slope_cm-1_per_GPa": 0.7, "kinetic_energy_and_motion": "Mo 98%"}, {"frequency_cm-1": 329, "symmetry": "B1u", "allowed_in": "infrared", "gruneisen_parameter": 1.79, "slope_cm-1_per_GPa": 1.7, "kinetic_energy_and_motion": "Mo 95%"}, {"frequency_cm-1": 467, "symmetry": "B1u", "allowed_in": "infrared", "gruneisen_parameter": 1.9, "slope_cm-1_per_GPa": 2.6, "kinetic_energy_and_motion": "N 86%; stretches Mo–N"}, {"frequency_cm-1": 483, "symmetry": "B3u", "allowed_in": "infrared", "gruneisen_parameter": 2.15, "slope_cm-1_per_GPa": 3.0, "kinetic_energy_and_motion": "N 88%; stretches Mo–N"}, {"frequency_cm-1": 487, "symmetry": "Ag", "allowed_in": "Raman", "gruneisen_parameter": 1.99, "slope_cm-1_per_GPa": 2.8, "kinetic_energy_and_motion": "N 97%; stretches Mo–N"}, {"frequency_cm-1": 497, "symmetry": "B2u", "allowed_in": "infrared", "gruneisen_parameter": 1.47, "slope_cm-1_per_GPa": 2.1, "kinetic_energy_and_motion": "N 87%; stretches Mo–N"}, {"frequency_cm-1": 505, "symmetry": "B1g", "allowed_in": "Raman", "gruneisen_parameter": 1.55, "slope_cm-1_per_GPa": 2.3, "kinetic_energy_and_motion": "N 97%; stretches Mo–N"}, {"frequency_cm-1": 515, "symmetry": "Au", "allowed_in": "neither Raman nor infrared", "gruneisen_parameter": 1.79, "slope_cm-1_per_GPa": 2.7, "kinetic_energy_and_motion": "N 100%; stretches Mo–N"}, {"frequency_cm-1": 521, "symmetry": "B3g", "allowed_in": "Raman", "gruneisen_parameter": 1.56, "slope_cm-1_per_GPa": 2.4, "kinetic_energy_and_motion": "N 100%; stretches Mo–N"}, {"frequency_cm-1": 538, "symmetry": "Ag", "allowed_in": "Raman", "gruneisen_parameter": 1.72, "slope_cm-1_per_GPa": 2.7, "kinetic_energy_and_motion": "N 100%; stretches Mo–N"}, {"frequency_cm-1": 539, "symmetry": "B2g", "allowed_in": "Raman", "gruneisen_parameter": 1.51, "slope_cm-1_per_GPa": 2.4, "kinetic_energy_and_motion": "N 96%; stretches Mo–N"}, {"frequency_cm-1": 579, "symmetry": "B3u", "allowed_in": "infrared", "gruneisen_parameter": 1.82, "slope_cm-1_per_GPa": 3.1, "kinetic_energy_and_motion": "N 99%; stretches Mo–N"}, {"frequency_cm-1": 603, "symmetry": "B1u", "allowed_in": "infrared", "gruneisen_parameter": 1.72, "slope_cm-1_per_GPa": 3.0, "kinetic_energy_and_motion": "N 96%; stretches Mo–N"}, {"frequency_cm-1": 649, "symmetry": "B2g", "allowed_in": "Raman", "gruneisen_parameter": 1.64, "slope_cm-1_per_GPa": 3.1, "kinetic_energy_and_motion": "N 98%; stretches Mo–N"}], "bulk_modulus_GPa": 345, "percent_change_of_axes_for_1_percent_of_volume": {"a": 0.2, "b": 0.36, "c": 0.43}}, "measured": ["Measured on MoN (P63mc): bulk modulus 345 GPa (powder, synchrotron X-ray diffraction in a diamond anvil cell).", "Measured on MoN (hexagonal delta, P63mc): bulk modulus 335 GPa (powder, synchrotron XRD in diamond-anvil cell)."], "structure": {"cell": {"a": 5.617, "b": 2.854, "c": 5.018}, "sites": [["Mo", "4c", 0.0022, 0.25, 0.2221], ["N", "4c", 0.2333, 0.25, 0.582]], "relaxed_in": "r²SCAN", "starting_structure": "a guess, made by putting other elements into a known structure and scaling its cell"}, "ground_state": {"method": "r²SCAN", "program": "dft", "energy_above_hull_meV_per_atom": 30, "magnetic_order": "none"}, "notes_on_the_results": {"notes": ["If it's really a metal, free electrons largely hide the infrared lines.", "Its harmonic spectrum, by frozen waves, has a mode of 111i cm⁻¹ at q = (0, 1/2, 1/2), so the crystal may distort at 0 K, and all of this is for the undistorted structure."]}, "run_times": {"this_property": ["r²SCAN relaxation in a fixed cell, 6 runs (8 atoms, 1,008 k-points): from 8 s (2 steps) to 18 s (5 steps) on 16 vCPUs (Intel Xeon), summing to 80 s.", "r²SCAN DFPT Γ-point phonons with their ground state, 3 runs (8 atoms, 1,008 k-points): 7.1 to 8.3 min each on 16 vCPUs (Intel Xeon), summing to 24 min.", "Together these used 6.7 vCPU-hours."]}}